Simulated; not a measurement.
{"formula": "BeAl6O10", "space_group": "P2_1/c", "property": "relaxed structure and ground state", "method": {"name": "vdW-DF2", "program": "VASP 6.6.1", "in_general": "The crystal is relaxed with density functional theory in VASP, a plane-wave PAW code, using vdW-DF2, a nonlocal van der Waals functional, with spin. DFT starts from a learned potential's guess (PET-MAD or PET-OMat) where that lies near the starting structure, and from the starting structure too where the guess goes far. A few collinear magnetic orders are tried wherever a moment survives, and the relaxation keeps the starting symmetry unless such an order lowers it. All this is at 0 K, for perfectly ordered crystals, without zero-point energy, spin–orbit coupling or a Hubbard U. VASP gives the energies, forces and stresses, and our own optimiser moves the atoms and the cell, with the stress corrected for the finite cutoff."}, "values": {"volume_Å3_per_atom": 9.2, "density_g_per_cm3": 3.51, "formation_energy_eV_per_atom": -3.342, "band_gap_eV": 5.14, "least_direct_gap_eV": 5.15, "magnetic_order": "none"}, "structure": {"cell": {"a": 9.1, "b": 14.109, "c": 9.744, "beta": 90.01}, "sites": [["Be", "4e", 0.1558, 0.1445, 0.1253], ["Be", "4e", 0.3442, 0.646, 0.3715], ["Al", "4e", 0.0595, 0.15, 0.4582], ["Al", "4e", 0.1217, 0.6398, 0.5454], ["Al", "4e", 0.1282, 0.5412, 0.2793], ["Al", "4e", 0.1289, 0.7489, 0.2952], ["Al", "4e", 0.1415, 0.5413, 0.8084], ["Al", "4e", 0.1474, 0.1559, 0.7904], ["Al", "4e", 0.3514, 0.6556, 0.0394], ["Al", "4e", 0.3643, 0.0386, 0.0289], ["Al", "4e", 0.3659, 0.0424, 0.56], ["Al", "4e", 0.3713, 0.2485, 0.0464], ["Al", "4e", 0.3781, 0.14, 0.2951], ["Al", "4e", 0.4428, 0.649, 0.7045], ["O", "4e", 0.0005, 0.0594, 0.8504], ["O", "4e", 0.0036, 0.7429, 0.6321], ["O", "4e", 0.0095, 0.0507, 0.3619], ["O", "4e", 0.0092, 0.6556, 0.871], ["O", "4e", 0.0185, 0.6465, 0.3776], ["O", "4e", 0.2412, 0.6485, 0.7109], ["O", "4e", 0.2439, 0.0552, 0.7096], ["O", "4e", 0.2461, 0.1496, 0.9714], ["O", "4e", 0.2443, 0.2376, 0.2051], ["O", "4e", 0.2485, 0.5566, 0.4464], ["O", "4e", 0.2494, 0.0543, 0.1992], ["O", "4e", 0.252, 0.6514, 0.219], ["O", "4e", 0.2549, 0.7383, 0.4538], ["O", "4e", 0.2593, 0.5519, 0.9613], ["O", "4e", 0.2608, 0.1502, 0.4609], ["O", "4e", 0.4817, 0.1493, 0.1299], ["O", "4e", 0.491, 0.1529, 0.6226], ["O", "4e", 0.4927, 0.5503, 0.607], ["O", "4e", 0.4967, 0.2434, 0.3843], ["O", "4e", 0.4966, 0.56, 0.1038]], "relaxed_in": "vdW-DF2", "starting_structure": "a measured one from the Crystallography Open Database", "before_relaxation": {"space_group": "P2_1/c", "cell": {"a": 8.924, "b": 13.812, "c": 9.548, "beta": 90.03}, "sites": [["Be", "4e", 0.1557, 0.1441, 0.1254], ["Be", "4e", 0.3444, 0.645, 0.3722], ["Al", "4e", 0.0586, 0.1494, 0.4588], ["Al", "4e", 0.1229, 0.6407, 0.5451], ["Al", "4e", 0.1289, 0.5412, 0.2797], ["Al", "4e", 0.1301, 0.7484, 0.2944], ["Al", "4e", 0.1405, 0.542, 0.8074], ["Al", "4e", 0.1456, 0.1559, 0.7904], ["Al", "4e", 0.3535, 0.6554, 0.0389], ["Al", "4e", 0.3653, 0.0397, 0.0301], ["Al", "4e", 0.3657, 0.0426, 0.5586], ["Al", "4e", 0.3702, 0.2484, 0.0456], ["Al", "4e", 0.3768, 0.1405, 0.2951], ["Al", "4e", 0.4433, 0.6489, 0.7055], ["O", "4e", 0.0005, 0.059, 0.852], ["O", "4e", 0.0046, 0.7432, 0.6312], ["O", "4e", 0.008, 0.0497, 0.3624], ["O", "4e", 0.0087, 0.6556, 0.8692], ["O", "4e", 0.02, 0.6464, 0.3767], ["O", "4e", 0.2416, 0.6487, 0.7108], ["O", "4e", 0.245, 0.0557, 0.7097], ["O", "4e", 0.2454, 0.1501, 0.9704], ["O", "4e", 0.2447, 0.2379, 0.206], ["O", "4e", 0.2482, 0.5555, 0.4472], ["O", "4e", 0.2492, 0.0535, 0.1999], ["O", "4e", 0.2531, 0.651, 0.2179], ["O", "4e", 0.2548, 0.7387, 0.4546], ["O", "4e", 0.259, 0.552, 0.961], ["O", "4e", 0.2604, 0.1498, 0.461], ["O", "4e", 0.4797, 0.1485, 0.1285], ["O", "4e", 0.4919, 0.1533, 0.6204], ["O", "4e", 0.4936, 0.5497, 0.608], ["O", "4e", 0.4957, 0.2431, 0.3832], ["O", "4e", 0.4972, 0.5592, 0.1052]]}}, "measured": ["The calculation began from the structure of COD 1531069 (Alimpiev et al., Journal of Crystal Growth, 2002)."], "notes_on_the_results": {"notes": ["Relaxed BeAl₆O₁₀: space group P2_1/c, 136 atoms in the primitive cell, 9.20 Å³ per atom, 3.51 g/cm³", "Neighbours: Be1 and Be2 have 4 O at 1.59 to 1.73 Å [BeO₄ tetrahedron, angles 97 to 123°]. Al1 and Al12 have 4 O at 1.75 to 1.84 Å [AlO₄ tetrahedron, angles 106 to 117°]. Al2, Al3, Al4, Al8, Al10 and Al11 have 6 O at 1.85 to 2.13 Å [AlO₆ octahedron, uneven bonds, angles 78 to 105°]. Al5, Al6, Al7 and Al9 have 6 O at 1.84 to 2.13 Å [AlO₆ octahedron, uneven bonds, angles 76 to 106°]. O1, O2, O17, O19 and O20 have 4 Al at 1.79 to 2.13 Å. O3 and O18 have 3 Al at 1.75 to 1.88 Å. O4 has 4 Al at 1.78 to 2.12 Å. O5, O8, O9, O10, O11, O12, O13 and O16 have 1 Be at 1.59 to 1.73 Å and 3 Al at 1.87 to 2.13 Å. O6 and O15 have 4 Al at 1.83 to 2.04 Å. O7 and O14 have 3 Al at 1.84 to 1.91 Å. The shortest Be–Al distance is 2.55 Å and Al–Al 2.76 Å.", "Formation energy: −3.342 eV per atom, from hcp Be (space group P6_3/mmc), fcc Al (space group Fm-3m) and O₂ molecules.", "Magnetism: no moments survive from a start with parallel spins.", "Band gap (vdW-DF2): 5.14 eV, indirect, from a point near k = (0.17, 0, 0.33) to Γ. At their nearest, the two edges' k-points lie 0.24 Å⁻¹ apart. The least direct gap is 5.15 eV, at Γ. Here k is in the reciprocal axes of the conventional cell."]}, "run_times": {"this_calculation": ["The learned potential PET-MAD, first guess at the structure, which DFT may not use (136 atoms): 37 s on 4 vCPUs (AMD EPYC).", "VASP, vdW-DF2 single point, 2 runs (136 atoms): 38 min (24 k-points) and 1.9 h (4 k-points, spin-polarised, light settings) on 32 vCPUs (AMD EPYC).", "The learned potential PET-OMat, finite-difference Hessian to precondition DFT's relaxation (136 atoms): 2.0 min on 4 vCPUs (AMD EPYC).", "VASP, vdW-DF2 relaxation (136 atoms, 4 k-points, 5 steps): 54 min on 32 vCPUs (AMD EPYC).", "VASP, vdW-DF2 single point with band energies (136 atoms, 8 k-points, bands at 56 k-points): 2.2 h on 32 vCPUs (AMD EPYC).", "Together these used 182 vCPU-hours."]}}